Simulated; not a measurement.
{"step": "Ga–H + H′₂ → Ga–H′ + HH′", "site": "a dangling bond on Ga, backed by three N", "place": "0.6 Å into the Al₀.₂₅Ga₀.₇₅N from interface 1, the metal face, (0001), of Al₀.₂₅Ga₀.₇₅N under Si₃N₄", "stack": "Si₃N₄ on the polar faces of Al₀.₂₅Ga₀.₇₅N", "series": ["a molecule that takes the H off one passivated site (at H160, a dangling bond on Ga, backed by three N) in a stack of Si₃N₄ on the polar faces of Al₀.₂₅Ga₀.₇₅N, by the molecule", "the step X–H + H′₂ → X–H′ + HH′ (X is the site's own atom), at the dangling bonds in a stack of Si₃N₄ on the polar faces of Al₀.₂₅Ga₀.₇₅N", "X–H + H′₂ → X–H′ + HH′ (X is the site's own atom), at the dangling bond that H160 leaves in a stack of Si₃N₄ on the polar faces of Al₀.₂₅Ga₀.₇₅N, and in stacks of the same bonding, by the channel's share of Al"], "model": "The clean cell has 292 atoms and is 11.5 × 11.5 Å in the plane. It repeats 12 Å of Al₀.₂₅Ga₀.₇₅N and 11 Å of amorphous Si₃N₄, with no vacuum. In the plane the Al₀.₂₅Ga₀.₇₅N has r²SCAN's lattice constant of GaN (a = 3.184 Å). About a quarter of each plane's cations are Al, at random, but its band edges are an ordered alloy's. The film is one small network of about 3.0 g/cm³, which stands in for the glass. 10% of its atoms are H, which its band edges and permittivity leave out. Interface 1 has ten Ga–N and three Al–N bonds to the film. Interface 2 has seven N–Si bonds to the film, with three threefold N atoms left unbonded to it. Both faces' bonding was chosen by counting electrons, to fill every bond and to offset the crystal's polarisation. In r²SCAN the highest filled level, which lies mostly on N in the film, is 0.5 eV over the channel's valence edge. The cell has one twofold N atom, five fourfold N atoms and one fivefold Si atom. The cell has the bonds of a model of Si₃N₄ on the polar faces of GaN. That is one of 48 networks that were annealed by switching bonds under a model of springs, with 21 H atoms on chosen sorts of site. The learned potential PET-MAD relaxed the lowest, and r²SCAN chose among eight for a low energy, a clean gap, a small field in the channel and a usual density. The cell was aged until 47 anneals and pushes with PET-MAD proposed nothing that r²SCAN put 0.01 eV lower. r²SCAN then relaxed its atoms and its period. A real interface has many local structures, and this is only one.", "method": "Plane-wave PAW DFT in our DFT code, with waves that fade out about a cutoff of 510 eV and end at 561, the one k-point (¼, ¼, ¼) and 0.01 eV of Gaussian smearing. A model of springs sketched routes for this step, with its possible partners and the sides from which they meet. PET-MAD and another learned potential followed those, and proposed 4 routes. The meta-GGA r²SCAN took a single point at each one's top, and relaxed the ends of each, with all atoms free in a fixed lattice. It ran a climbing-image nudged elastic band of five inner images on 2 of them, and the one with about the lowest top is given, with a preference for the named bonds and for low ends. The screened hybrid HSE06 then relaxed that route's ends and band again. The values in the double range-separated hybrid HISS are single points on HSE06's structures. The values in r²SCAN+rVV10 and the GGA RPBE are single points on r²SCAN's structures. The periodic images of each stage's fitted dipole are removed by this study's own model of layered dielectrics. Every functional's start, top and end were solved with a search for lower electronic states. This is one step at one site of one model, and another mechanism can be lower. The energies have no vibrations, tunnelling or temperature.", "known_errors": "Against 10 measured activation energies of H₂'s reaction with dangling bonds and of the H's loss, with zero-point terms, HSE06 was 0.35 eV off on average (16% of their size). That missed our marks, but beat predicting no change between like cases. The others' mean misses were: HISS 0.36 eV (17%), r²SCAN 0.39 eV (18%). At the Si and Ge of a channel, its barriers counted from H₂ in the gas were on average 0.33 eV too low (21%), and its energies to free an H atom 0.48 eV too high (18%). Some of the measured barriers count from H₂ dissolved in the oxide, which could move that first error by 0.1 eV (6%) either way. Those are all in Si, SiGe, SiC or SiO₂, and no other material's, passivant's or step's energy was checked. In 162 cases drawn at random, a wider search from another seed found a top over 0.1 eV lower in r²SCAN for 11, by up to 1.05 eV (65% of its barrier). In 124 cases, VASP's r²SCAN barrier on the same structures differed by 0.01 eV on average (0.9%).", "notes": ["In HSE06 and r²SCAN the step between the relaxed ends differs from its name, as Si201–H293 also breaks and Si201–H294 also forms."], "conventions": "The reaction energy is the end's less the start's. Each is this route's own local minimum, with the reactants or the products side by side, and their lowest form can lie well under it. Atoms keep their numbers in the clean stack, but for added ones and the site's own H, which follow those, and z runs across the layers. Each near atom is given in one periodic image, so a bond may cross the cell's edge. An IAO charge is an atom's charge in our DFT code's intrinsic atomic orbitals.", "bonds_in_HSE06": {"broken": ["Ga137–H293", "Si201–H293", "H294–H295"], "formed": ["Ga137–H294", "Si201–H294", "H293–H295"]}, "barrier_eV": {"HSE06": 0.91, "HISS": 0.82, "r²SCAN": 0.95, "r²SCAN+rVV10": 0.97, "RPBE": 1.04}, "reverse_barrier_eV": {"HSE06": 0.91, "HISS": 0.82, "r²SCAN": 0.95, "r²SCAN+rVV10": 0.97, "RPBE": 1.04}, "reaction_energy_eV": {"HSE06": 0.0, "HISS": 0.0, "r²SCAN": 0.0, "r²SCAN+rVV10": 0.0, "RPBE": 0.0}, "eV over the neutral passivated site alone and H₂ in the gas": {"start": {"HSE06": 0.85, "HISS": 0.88, "r²SCAN": 0.79, "r²SCAN+rVV10": 0.67, "RPBE": 1.11}, "top": {"HSE06": 1.77, "HISS": 1.7, "r²SCAN": 1.75, "r²SCAN+rVV10": 1.64, "RPBE": 2.15}, "end": {"HSE06": 0.85, "HISS": 0.88, "r²SCAN": 0.79, "r²SCAN+rVV10": 0.67, "RPBE": 1.11}}, "agreement_of_the_functionals": {"spread_of_the_barrier": "0.22 eV, or 24% of HSE06's barrier", "all_give_the_reaction_energy_one_sign": true}, "paths": {"HSE06": {"distance_along_it_angstrom": [0.0, 1.21, 2.58, 3.95, 5.3, 6.87, 8.44], "uncorrected_energy_eV": [0.0, 0.43, 0.91, 0.71, 0.46, 0.31, 0.0], "lengths_angstrom": {"Ga137–H293": [1.75, 1.56, 1.56, 1.61, 2.12, 2.32, 2.57], "Ga137–H294": [2.37, 2.51, 2.61, 2.8, 2.67, 2.52, 1.75], "Si201–H293": [1.78, 2.59, 3.04, 3.01, 3.13, 3.53, 3.79], "Si201–H294": [3.45, 3.36, 2.66, 1.62, 1.45, 1.46, 1.79], "H293–H295": [2.29, 1.93, 1.65, 1.11, 0.77, 0.76, 0.75], "H294–H295": [0.75, 0.74, 0.75, 0.86, 1.56, 1.64, 2.02]}}, "r²SCAN": {"distance_along_it_angstrom": [0.0, 1.2, 2.66, 3.95, 5.42, 7.06, 8.75], "uncorrected_energy_eV": [0.0, 0.44, 0.95, 0.71, 0.51, 0.37, 0.0], "lengths_angstrom": {"Ga137–H293": [1.75, 1.56, 1.56, 1.59, 2.19, 2.27, 2.56], "Ga137–H294": [2.37, 2.5, 2.6, 2.82, 2.58, 2.53, 1.75], "Si201–H293": [1.77, 2.58, 3.05, 3.0, 3.08, 3.49, 3.76], "Si201–H294": [3.46, 3.4, 2.63, 1.64, 1.46, 1.46, 1.77], "H293–H295": [2.29, 1.93, 1.65, 1.16, 0.77, 0.76, 0.75], "H294–H295": [0.75, 0.74, 0.75, 0.84, 1.57, 1.58, 2.04]}}}, "hydrogen's_vibrations_in_r²SCAN": {"moving_atoms_with_all_others_held": ["H293", "H294", "H295"], "harmonic_modes_per_cm": {"start": [399, 547, 579, 670, 772, 854, 1081, 1326, 4210], "top": ["202i", 488, 684, 705, 764, 808, 1093, 1927, 4186], "end": [390, 546, 578, 670, 770, 856, 1080, 1327, 4213]}, "zero_point_energy_to_add_eV": {"barrier": {"H": 0.013, "D": 0.009}, "reverse_barrier": {"H": 0.014, "D": 0.01}, "reaction_energy": {"H": -0.001, "D": 0.0}}}, "rates": {"about": "Estimates as (kT/h) exp(−barrier/kT), with any zero-point term above, and with no entropy or tunnelling. They are for atoms that already lie as at that end, so the supply of a reactant isn't in them. A barrier under 0.15 eV has none, nor has a path with no top between its ends, or an end that is held or that lies over a dip. The isotope ratio is from the harmonic partition functions of the modes above. An error of 0.1 eV is a factor of 18 at 125 °C, and of 6 at 400 °C.", "forward at 125 °C": {"log10_per_second": {"HSE06": 1.2, "HISS": 2.4, "r²SCAN": 0.7, "r²SCAN+rVV10": 0.5, "RPBE": -0.4}, "spread_in_decades": 2.8, "rate_over_that_with_D_for_every_moving_H": 1.1}, "forward at 400 °C": {"log10_per_second": {"HSE06": 6.2, "HISS": 6.9, "r²SCAN": 5.9, "r²SCAN+rVV10": 5.8, "RPBE": 5.3}, "spread_in_decades": 1.6, "rate_over_that_with_D_for_every_moving_H": 1.2}, "reverse at 125 °C": {"log10_per_second": {"HSE06": 1.2, "HISS": 2.4, "r²SCAN": 0.7, "r²SCAN+rVV10": 0.5, "RPBE": -0.4}, "spread_in_decades": 2.8, "rate_over_that_with_D_for_every_moving_H": 1.1}, "reverse at 400 °C": {"log10_per_second": {"HSE06": 6.2, "HISS": 6.9, "r²SCAN": 5.9, "r²SCAN+rVV10": 5.8, "RPBE": 5.3}, "spread_in_decades": 1.6, "rate_over_that_with_D_for_every_moving_H": 1.2}}, "electrons_in_HSE06": {"gap of Al₀.₂₅Ga₀.₇₅N, eV": 3.72, "start": {"iao_charges": {"H293": -0.2, "H294": -0.01, "H295": 0.05, "Ga137": 0.79}}, "top": {"iao_charges": {"H293": -0.17, "H294": 0.02, "H295": -0.02, "Ga137": 0.66}, "localised orbitals over the valence edge of Al₀.₂₅Ga₀.₇₅N": [{"eV": 0.66, "spin": "both", "filling": 1.0, "largest_shares": {"H293": 0.21, "N261": 0.13, "N240": 0.1, "N132": 0.08}}]}, "end": {"iao_charges": {"H293": 0.05, "H294": -0.2, "H295": -0.01, "Ga137": 0.79}}}, "ends_in_HSE06": {"start": [{"atom": "H293", "bonds_angstrom": {"Ga137": 1.751, "Si201": 1.785}, "bond_angles_degrees": [145.0]}, {"atom": "H294", "bonds_angstrom": {"H295": 0.751}}, {"atom": "H295", "bonds_angstrom": {"H294": 0.751}}, {"atom": "Ga137", "bonds_angstrom": {"H293": 1.751, "N124": 1.951, "N132": 1.954, "N121": 1.955}, "bond_angles_degrees": [98.1, 101.2, 107.0, 110.0, 115.7, 125.1]}], "end": [{"atom": "H293", "bonds_angstrom": {"H295": 0.751}}, {"atom": "H294", "bonds_angstrom": {"Ga137": 1.75, "Si201": 1.786}, "bond_angles_degrees": [145.0]}, {"atom": "H295", "bonds_angstrom": {"H293": 0.751}}, {"atom": "Ga137", "bonds_angstrom": {"H294": 1.75, "N124": 1.951, "N132": 1.954, "N121": 1.955}, "bond_angles_degrees": [98.1, 101.2, 107.0, 109.9, 115.7, 125.1]}]}, "near_atoms_in_HSE06_angstrom": {"start": {"H295": [-1.48, 0.1, -0.16], "H294": [-0.97, 0.63, -0.32], "H293": [0.74, -0.44, -0.31], "Ga137": [0.19, -0.63, -1.96], "N281": [0.02, 1.13, 2.08], "Si201": [2.17, -0.31, 0.74], "Si203": [-0.32, -0.43, 2.54], "N291": [-1.83, -0.8, 1.79], "N157": [2.24, 1.57, 0.11], "N261": [-0.39, 2.73, 0.06], "N241": [1.29, -1.16, 2.15], "N124": [0.57, 1.18, -2.59], "Si193": [-1.17, 2.31, 1.52], "H159": [-3.29, -0.21, -0.39], "Ga138": [-0.73, 2.48, -1.82], "N272": [2.78, -1.68, -0.2], "H186": [-2.93, 1.05, 0.71], "N121": [-1.62, -1.14, -2.49], "Al136": [-3.0, 0.1, -1.94], "N185": [-2.79, 1.79, 1.4], "N132": [1.39, -2.03, -2.61], "Ga139": [3.16, -1.45, -2.02], "N122": [-2.52, 1.89, -2.46]}, "top, those over 0.1 Å from the start": {"H295": [0.0, 0.0, 0.0], "H294": [0.01, 0.75, 0.05], "H293": [0.11, -1.53, -0.62], "Ga137": [0.11, -0.84, -2.02], "N281": [0.0, 1.21, 2.19], "Si201": [2.36, -0.17, 0.91], "N241": [1.34, -1.05, 2.17], "N124": [0.55, 1.06, -2.55], "H159": [-3.06, -0.11, -0.4], "N272": [2.77, -1.47, -0.18], "N121": [-1.72, -1.2, -2.61], "N132": [1.46, -2.1, -2.72]}, "end, those over 0.1 Å from the start": {"H295": [-0.97, 0.63, -0.31], "H294": [0.74, -0.44, -0.31], "H293": [-1.48, 0.1, -0.16]}}, "other_routes_in_r²SCAN": ["Its top lies 0.21 eV over the given one's, and in it Si201–H293 also breaks, Si201–H295 also forms, H293–H294 also forms and H293–H295 doesn't change as named."], "run_times": ["r²SCAN relaxation in our DFT code (292 atoms): 58 s on 16 vCPUs (AMD EPYC).", "r²SCAN single point with a search for lower states in our DFT code, 4 runs (292 to 294 atoms): 137 to 245 s each on 16 vCPUs (AMD EPYC, Intel Xeon).", "sketches of the reaction's routes from a model of springs: 6 s on 2 vCPUs (AMD EPYC).", "searches for saddles and their ends with a learned potential, and not DFT (294 atoms): 87 s on one shared H100.", "r²SCAN single point in our DFT code, 4 runs (294 atoms): 85 to 99 s each on 16 vCPUs (AMD EPYC 9755, Intel Xeon).", "r²SCAN relaxation of a reaction's end in our DFT code, 8 runs (294 atoms): 96 to 579 s each on 16 vCPUs (Intel Xeon).", "search of the reaction's routes with the learned potential PET-MAD (294 atoms): 1,531 s on 16 vCPUs (AMD EPYC).", "r²SCAN elastic band in our DFT code, 2 runs (294 atoms): 1,884 to 1,891 s each on 16 vCPUs (AMD EPYC, Intel Xeon).", "HSE06 relaxation in our DFT code (292 atoms): 342 s on 16 vCPUs (AMD EPYC).", "HSE06 single point with a search for lower states in our DFT code (292 atoms): 37 s on one H200.", "HSE06 relaxation of a reaction's end in our DFT code (294 atoms): 320 s on 16 vCPUs (AMD EPYC).", "HSE06 relaxation of a reaction's end in our DFT code (294 atoms): 16 s on one H100.", "HSE06 elastic band in our DFT code (294 atoms): 109 s on one H100.", "HSE06 single point with a search for lower states in our DFT code, 3 runs (294 atoms): 35 to 36 s each on one H100.", "HISS single point with a search for lower states in our DFT code, 3 runs (294 atoms): 50 to 57 s each on one H100.", "HISS single point with a search for lower states in our DFT code (292 atoms): 59 s on one H200.", "RPBE single point with a search for lower states in our DFT code, 4 runs (292 to 294 atoms): 109 to 146 s each on 16 vCPUs (AMD EPYC, Intel Xeon, Intel Xeon 6975P-C).", "r²SCAN+rVV10 single point with a search for lower states in our DFT code, 4 runs (292 to 294 atoms): 182 to 242 s each on 16 vCPUs (Intel Xeon).", "r²SCAN displacements of hydrogen in our DFT code, 3 runs (294 atoms): 1,092 to 1,196 s each on 16 vCPUs (AMD EPYC 9755, Intel Xeon)."]}